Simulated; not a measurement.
{"formula": "Ca2Zn5Sn", "space_group": "Cmcm", "property": "Bader charges", "method": {"name": "r²SCAN, with Bader's analysis of the density", "program": "our DFT code", "known_error": "In our tests on over 100 crystals, our DFT code's and VASP's mean charges of an element differed by 0.01 e in the median, and by about 0.3 e at most, in perchlorates, where our DFT code's match a calculation with all the electrons."}, "notes": ["Sites are numbered by element in the order of the structure's list, and are given only where an element's atoms differ by 0.05 e or more.", "A Bader charge is not an oxidation state: in a salt it's usually smaller, and in an alloy it also counts how the atoms share the space.", "Our own script averages the atoms' charges, and gives any maximum of the density on a bond between two like atoms of a non-metal or metalloid to those atoms.", "Electrons between the atoms, as in an electride, count as an atom's unless the density has a maximum there.", "The values leave out spin–orbit coupling."], "values": {"mean_charges_e": {"Ca": 1.38, "Zn": -0.33, "Sn": -1.09}, "charges_of_unlike_sites_e": {"Zn1": -0.14, "Zn2": -0.39, "Zn3": -0.37}, "mean_basin_volumes_Å3": {"Ca": 14.5, "Zn": 19.6, "Sn": 36.4}}, "structure": {"cell": {"a": 4.428, "b": 16.179, "c": 9.122}, "sites": [["Ca", "4a", 0, 0, 0], ["Ca", "4c", 0, 0.2011, 0.25], ["Zn", "4c", 0, 0.3916, 0.25], ["Zn", "8f", 0, 0.1858, 0.6116], ["Zn", "8f", 0, 0.3429, 0.5133], ["Sn", "4c", 0, 0.5567, 0.25]], "relaxed_in": "r²SCAN", "starting_structure": "a calculated one, made by putting other elements into a structure from the Materials Project or the Crystallography Open Database and relaxing it with the learned potential PET-OMat"}, "ground_state": {"method": "r²SCAN", "program": "our DFT code", "energy_above_hull_meV_per_atom": 41, "magnetic_order": "none"}, "run_times": {"this_property": ["Our DFT code, r²SCAN single point with Bader charges (16 atoms, 270 k-points): 22 s on 16 vCPUs (AMD EPYC)."]}}